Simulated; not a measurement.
{"formula": "BiSiTe3", "space_group": "R-3", "property": "spin–orbit splittings at the band edges", "method": {"name": "r²SCAN with spin–orbit coupling", "program": "dft", "known_error": "In our tests on 11 semiconductors with no atom heavier than tellurium, r²SCAN's split-off energies were typically 5% under the measured ones (in Carrier and Wei, arXiv:cond-mat/0403409), while its gaps are usually too narrow, and its spin splittings have had only one test against measurement (Sakano et al., arXiv:1205.3005)."}, "notes": ["The bands, and so the gap, were made self-consistent with spin–orbit coupling, with no atom moved.", "The crystal has an inversion, which with time reversal keeps every level twofold, so no band's spins are split.", "Coordinates of k are in the reciprocal axes of the conventional cell.", "The remaining notes are on the crystal's structure and ground state.", "The ground state's two gaps alone don't show whether spin–orbit coupling has inverted the bands.", "Without spin–orbit coupling, the gap in r²SCAN+rVV10 of a compound of Pb, Bi or Po can be far wider than the real one, as it is in PbTe and Bi₂Te₃.", "With spin–orbit coupling a gap in r²SCAN+rVV10 is usually too narrow, unless the bands are inverted, so it needn't be nearer the real one than the gap without."], "caution": "Some of these results are doubtful; see the notes after them.", "structure": {"cell": {"a": 7.302, "c": 21.841}, "sites": [["Bi", "6c", 0, 0, 0.1671], ["Si", "6c", 0, 0, 0.4471], ["Te", "18f", 0.002, 0.3272, 0.591]], "relaxed_in": "r²SCAN+rVV10", "starting_structure": "a calculated one from the Open Quantum Materials Database"}, "values": {"r²SCAN_gap_without_the_coupling_eV": 1.05, "r²SCAN_gap_with_the_coupling_eV": 0.29, "valence_top_at": "zone-boundary point k = (0, 0, 1.5)", "conduction_bottom_at": "zone-boundary point k = (0, 0, 1.5)", "valence_spin_splitting_meV": 0, "valence_spin_splitting_coefficient_α_eV_Å": 0, "conduction_spin_splitting_meV": 0, "conduction_spin_splitting_coefficient_α_eV_Å": 0}, "measured": ["Measured: band gap 0.25 eV (infrared absorption edge)."], "ground_state": {"method": "r²SCAN+rVV10", "program": "dft", "energy_above_hull_meV_per_atom": 0, "magnetic_order": "none"}, "notes_on_the_results": {"notes": ["In so narrow a gap the coupling may have inverted the bands, which this calculation doesn't check.", "Without the coupling, the valence edge at the zone-boundary point k = (0, 0, 1.5) has three levels within 878 meV. With it, the second pair of levels there lies 733 meV lower than the first, and the third 1.35 eV lower. The closest fit to one threefold level has a split-off energy of 771 meV. That doesn't count as a value, since levels so far apart may be unrelated, and fit by chance.", "Without the coupling, the conduction edge at the zone-boundary point k = (0, 0, 1.5) has three levels within 591 meV. With it, the second pair of levels there lies 1.26 eV higher than the first, and the third 1.62 eV higher. The closest fit to one threefold level has a split-off energy of 1.34 eV. That doesn't count as a value, since levels so far apart may be unrelated, and fit by chance."]}, "run_times": {"this_property": ["r²SCAN single point, 2 runs (10 atoms): 7 s (32 k-points) and 14 s (5×5×5 k-mesh) on 4 vCPUs (AMD EPYC).", "r²SCAN single point with band energies, 2 runs (10 atoms, 32 k-points): 8 s (bands at 4 k-points) and 17 s (bands at 51 k-points) on 4 vCPUs (AMD EPYC).", "r²SCAN+SOC single point with band energies (10 atoms, 32 k-points, with a search for the band edges over many further k-points): 1.8 min on 16 vCPUs (AMD EPYC).", "Together these used 32 vCPU-minutes."]}}